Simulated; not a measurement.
{"formula": "SrPd2F6", "space_group": "C2/m", "property": "phonon spectrum", "method": {"name": "harmonic phonons by finite displacements in r²SCAN+rVV10", "program": "Our DFT code for the forces and phonopy 4.13 for the interpolation, with our own scripts for the force constants and sums", "known_error": "In our tests of r²SCAN, 11 of 136 crystals with a measured structure had an imaginary mode, and in 7 crystals whose lowest mode was at 20i to 73i cm⁻¹, VASP's lay within 9 cm⁻¹ of it."}, "notes": ["The force constants are from frozen waves at 6 distinct wavevectors, on a superlattice that is at least 8 Å across.", "The LO–TO splitting is from Born charges and ε∞ found by perturbation theory in our DFT code with r²SCAN.", "The optical frequencies at Γ are without the shift of the longitudinal modes.", "The zone's boundary is listed only where a wave doubles the cell.", "The dispersion's lines are in the reciprocal axes of the conventional cell, and run from Γ up to the wave that doubles the primitive cell. A point with * is interpolated, which is least sure for the lowest branches, and can make a real mode imaginary. At ζ = 0 the longitudinal modes have their shift for that direction. On a superlattice under 10 Å across, a low mode with * can be off by half or more, as one was in our test of HfVGe.", "A negative frequency is an imaginary one.", "Wavevectors q are in the reciprocal axes of the conventional cell."], "caution": "Some of these results are doubtful; see the notes after them.", "structure": {"cell": {"a": 12.761, "b": 4.03, "c": 5.48, "beta": 94.3}, "sites": [["Sr", "2a", 0, 0, 0], ["Pd", "4i", 0.2814, 0, 0.738], ["F", "4i", 0.1292, 0, 0.7015], ["F", "4i", 0.2056, 0, 0.216], ["F", "4i", 0.4358, 0, 0.781]], "relaxed_in": "r²SCAN+rVV10", "starting_structure": "a calculated one from the Alexandria database"}, "values": {"has_imaginary_modes": true, "most_imaginary_frequency_cm-1": -34, "most_imaginary_at": "q = (1, 0, 0)", "highest_frequency_cm-1": 606, "optical_frequencies_at_gamma_cm-1": [29, 48, 78, 98, 106, 132, 157, 168, 169, 174, 192, 215, 226, 229, 260, 272, 313, 316, 482, 497, 501, 514, 534, 542], "highest_longitudinal_frequency_at_gamma_cm-1": 606, "frequencies_at_zone_boundary_cm-1": {"q = (1, 0, 0)": [-34, 29, 54, 57, 61, 70, 77, 89, 157, 158, 168, 168, 181, 202, 221, 223, 233, 252, 273, 311, 318, 497, 500, 501, 515, 541, 606], "q = (1/2, 1/2, 0)": [-30, 49, 62, 76, 82, 95, 101, 102, 133, 141, 162, 183, 190, 193, 237, 251, 253, 256, 266, 327, 352, 451, 452, 493, 501, 534, 546], "q = (0, 0, 1/2)": [-26, 14, 44, 53, 58, 90, 92, 100, 137, 160, 169, 174, 176, 203, 208, 223, 227, 277, 292, 312, 316, 488, 496, 502, 511, 533, 540], "q = (1, 0, 1/2)": [-23, 22, 48, 49, 69, 72, 94, 99, 145, 155, 168, 178, 180, 211, 219, 227, 229, 261, 264, 313, 317, 489, 496, 502, 508, 551, 573], "q = (1/2, 1/2, 1/2)": [35, 70, 75, 84, 98, 100, 100, 101, 126, 132, 163, 177, 188, 198, 235, 250, 251, 254, 265, 328, 352, 450, 451, 493, 500, 536, 541]}, "dispersion_cm-1": {"(ζ, 0, 0)": {"ζ = 0": [0, 0, 0, 29, 48, 90, 98, 106, 132, 157, 169, 174, 177, 192, 226, 228, 231, 266, 272, 313, 316, 497, 497, 501, 514, 542, 606], "ζ = 1/2*": [-27, 14, 40, 45, 54, 80, 95, 100, 133, 156, 169, 174, 180, 197, 222, 230, 231, 257, 274, 312, 317, 497, 498, 501, 515, 541, 606], "ζ = 1": [-34, 29, 54, 57, 61, 70, 77, 89, 157, 158, 168, 168, 181, 202, 221, 223, 233, 252, 273, 311, 318, 497, 500, 501, 515, 541, 606]}, "(0, ζ, 0)": {"ζ = 0": [0, 0, 0, 29, 48, 78, 102, 106, 132, 157, 168, 170, 174, 192, 215, 226, 229, 260, 272, 313, 326, 482, 501, 514, 534, 534, 542], "ζ = 1/2*": [-30, 49, 61, 76, 92, 92, 93, 110, 128, 142, 155, 189, 191, 198, 229, 251, 253, 261, 264, 327, 352, 446, 457, 493, 502, 532, 548], "ζ = 1": [-34, 29, 54, 57, 61, 70, 77, 89, 157, 158, 168, 168, 181, 202, 221, 223, 233, 252, 273, 311, 318, 497, 500, 501, 515, 541, 606]}, "(0, 0, ζ)": {"ζ = 0": [0, 0, 0, 29, 48, 87, 98, 106, 133, 157, 169, 173, 174, 192, 223, 226, 236, 272, 291, 313, 316, 486, 497, 501, 514, 534, 542], "ζ = 1/4*": [-21, 10, 38, 38, 52, 87, 95, 105, 135, 159, 169, 170, 179, 192, 219, 224, 231, 275, 292, 312, 316, 487, 497, 501, 513, 534, 540], "ζ = 1/2": [-26, 14, 44, 53, 58, 90, 92, 100, 137, 160, 169, 174, 176, 203, 208, 223, 227, 277, 292, 312, 316, 488, 496, 502, 511, 533, 540]}}, "density_of_states": {"bin_width_cm-1": 40, "percent_of_modes": [3, 12, 13, 9, 11, 11, 9, 3, 5, 0, 0, 5, 9, 7, 1, 0], "percent_imaginary": 1.1}, "mean_frequency_cm-1": null, "zero_point_energy_meV_per_atom": null, "vibrational_entropy_J_per_K_mol_atoms": null, "isochoric_heat_capacity_J_per_K_mol_atoms": null}, "ground_state": {"method": "r²SCAN+rVV10", "program": "our DFT code", "energy_above_hull_meV_per_atom": 137, "magnetic_order": "none"}, "notes_on_the_results": {"notes": ["There are imaginary modes at 4 of the 6 wavevectors that were calculated. The lowest calculated mode is 34i cm⁻¹ at the zone-boundary point q = (1, 0, 0). It has 56% of its kinetic energy on Pd, 27% on F and 17% on Sr, and moves the atoms mostly along b. So the crystal would distort at 0 K, unless zero-point motion prevents it. Heat can make such a structure stable, which harmonic phonons can't show.", "The sums over the modes don't count as values, since they need every mode to be real. With every imaginary mode, which is 1.1% of all, taken as a real one of the same size, the sums over the zone give a mean frequency of 241 cm⁻¹, a zero-point energy of 44.8 meV per atom, and at 298 K an entropy of 30.1 and a heat capacity of 21.6 J/(K·mol of atoms). The lowest gap in the spectrum runs from 294 to 311 cm⁻¹.", "The remaining notes are on the crystal's structure and ground state.", "In our tests on compounds of Rh, Ir, Pd, Pt or Au with oxygen or a halogen, so narrow a gap in r²SCAN+rVV10 was typically 45 to 65% narrower than HSE06's, which may itself be too wide."]}, "run_times": {"this_property": ["Our DFT code, r²SCAN+rVV10 single point, 81 runs: from 9 s (9 atoms, 384 k-points) to 51 s (18 atoms, 192 k-points) on 16 vCPUs, summing to 25 min.", "Our DFT code, r²SCAN DFPT permittivity and Born charges with their ground state (9 atoms, 162 k-points, further k-points of its own for the field's response): 40 s on 16 vCPUs (AMD EPYC).", "phonopy, phonon spectrum and thermal properties from given force constants (9 atoms): 4 s on 4 vCPUs (Intel Xeon).", "phonopy, phonon density of states from given force constants (9 atoms): 2 s on 4 vCPUs (Intel Xeon).", "phonopy, phonon dispersion from given force constants (9 atoms): 1 s on 4 vCPUs (Intel Xeon).", "Together these used 6.9 vCPU-hours."]}}